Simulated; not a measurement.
{"formula": "YBiO3", "space_group": "R3c", "property": "point defect", "of": {"defect": "interstitial Y"}, "method": {"name": "r²SCAN supercell at one k-point, searched from several starting structures in PBEsol, corrected for its size, and set against HSE06's band edges", "program": "VASP 6.6.1, with our DFT code for the band edges and the permittivity, and pydefect 0.10.1 for the correction"}, "notes": ["Charges from +3 to +1 were calculated, in a supercell of 60 atoms whose images lie 10.5 Å apart. There, at one mean-value k-point, away from Γ, VASP relaxed nine defect structures with PBEsol, and then, with r²SCAN, the best at each charge that the defect held. A relaxation stops, often at its first step in the second functional, once it is predicted to gain under 4 meV more in the first or 8 meV in the second, and that gain is counted. One that runs out of steps may have up to 50 meV left. The size correction (after Kumagai and Oba) uses a static permittivity of 21 to 26 by axis.", "The remaining notes are on the crystal's structure and ground state.", "With spin–orbit coupling a gap in r²SCAN is usually too narrow, so it needn't be nearer the real one than the gap without."], "caution": "Some of these results are doubtful; see the notes after them.", "values": {"host_band_gap_eV": 4.3, "stable_charges": null, "transition_levels": [{"charges": "+3/+2", "above_valence_band_eV": 2.69, "below_conduction_band_eV": 1.61}, {"charges": "+2/+1", "above_valence_band_eV": 2.8, "below_conduction_band_eV": 1.5}, {"charges": "+1/0", "above_valence_band_eV": null, "below_conduction_band_eV": null}], "formation_energy_with_fermi_level_at_valence_band_top_eV": {"+3": -2.29, "+2": 0.4, "+1": 3.2, "0": null}, "formation_energy_with_fermi_level_in_mid_gap_eV": 4.17, "growth_for_these_energies": {"favours_the_defect": "most", "chemical_potentials_from_elements_at_0_K_eV": {"Y": -6.37}, "in_equilibrium_with": ["the phases into which the crystal would decompose, in its place", "elemental Bi", "solid Y₂O₃ from the Materials Project", "solid Y₃Bi₅O₁₂ (structure by analogy)"]}, "opposite_growth": {"chemical_potentials_from_elements_at_0_K_eV": {"Y": -8.03}, "in_equilibrium_with": ["the phases into which the crystal would decompose, in its place", "O₂ gas at 1000 K and 1 bar", "solid Y₂O₃ from the Materials Project"], "adds_to_formation_energy_eV": 1.66}, "unpaired_electrons": {"+3": 0, "+2": 1, "+1": 0}, "capture_of_a_carrier": {"charge_before": 2, "captures": "hole", "zero_phonon_line_eV": 2.69, "relaxation_energy_eV": 1.64, "mean_phonon_energy_meV": 24, "huang_rhys_factor": 67.2, "classical_barrier_to_nonradiative_capture_eV": 0.17, "emission_peak_if_radiative_eV": 1.05, "emission_width_at_300_K_eV": 0.71}}, "structure": {"cell": {"a": 6.055, "c": 15.025}, "sites": [["Y", "6a", 0, 0, 0], ["Bi", "6a", 0, 0, 0.2119], ["O", "18b", 0.0464, 0.2907, 0.1118]], "relaxed_in": "r²SCAN", "starting_structure": "a calculated one from the Materials Project"}, "ground_state": {"method": "r²SCAN", "program": "our DFT code", "energy_above_hull_meV_per_atom": 65, "magnetic_order": "none"}, "notes_on_the_results": {"notes": ["Aligned by the mean electrostatic potential, HSE06's valence-band top lies 0.55 eV below r²SCAN's, and its conduction-band bottom 0.18 eV above r²SCAN's, whose gap is 3.57 eV with the supercell's settings. These values leave out spin–orbit coupling, which narrows the ground state's gap by 0.46 eV. Unless it is said below, a deep level stays put while those edges move, so its depth changes by that edge's shift.", "The level (+1/0) isn't settled: at a charge of 0, its electron might trap itself in so polar a crystal, and no distortion that would trap it was calculated. It isn't known whether the defect can turn negative.", "At a charge of +3, it has 6 O at 2.23 to 2.44 Å, and one Bi atom has moved 0.8 Å away from it. At a charge of +2, with one unpaired electron and 64% of the atoms' spin on one Bi, it has 6 O at 2.22 to 2.47 Å, and one Y atom has moved 0.8 Å away from it. At a charge of +1, it has 5 O at 2.15 to 2.38 Å, and one Bi atom has moved 1.7 Å away from it.", "These energies put the crystal 65 meV per atom above its competing phases of other formulas, so it is taken as level with them, which narrows the chemical potentials' range or fixes them. From its element at 0 K, whatever else that would form, it costs 6.37 eV less.", "At a charge of +2 the defect can capture a hole from the valence-band top, which frees 2.69 eV. The atoms then move, by 9.1 amu^½ Å in mass-weighted distance, and give 1.64 eV to phonons, so the emission peaks at 1.05 eV. Of that relaxation, 0.22 eV is the correction for the cell's size, mostly for the ions' polarisation beyond it. The motion and its forces are only those within the cell. By the forces that set off that motion, the phonons' mean energy is 24 meV, and so the Huang–Rhys factor is 67. That makes the band 0.47 eV wide at half its height in the cold, and 0.71 eV at 300 K. The two states' parabolas cross 0.17 eV up, which is the classical barrier to capture without light. Any error in HSE06's gap passes into these energies. Stiff modes rule the phonons' mean energy, so the Huang–Rhys factor is a lower bound. The hole is taken from its band's edge, though by this method it first traps itself in this crystal, by 0.54 eV, which would lower the zero-phonon line by as much. In our tests in GaN, this method's emission peaks were 0.15 to 0.9 eV too low.", "These further numbers aren't settled. With a calculated band mass of 0.82 free-electron masses, a hydrogen-like model would bind the electron at a charge of 0 by roughly 0.019 eV.", "A separate search, for the crystal's doping limits, found this defect lower, with a formation energy at the valence-band top of −2.89 eV at a charge of +4. So which charges are stable isn't settled, nor is any level or energy that this undercuts.", "These numbers aren't settled, and are only for information. The charges that came out stable are +3, +2, +1 and 0. With the Fermi level at the valence-band top, the formation energy came out at 7.49 eV or less at a charge of 0. A bound isn't a run's energy, but that of the next charge with a weakly bound carrier added.", "O₂ is taken as no richer than at 1000 K and 1 bar, and all else is at 0 K. With the Fermi level less than 0.76 eV above the valence-band top its energy is below zero, so it would form until it had pushed the Fermi level back. No growth is in equilibrium with so unstable a crystal. Its own atoms' chemical potentials are on average 0.07 eV higher than those that are used, and one element's may be many times that, which would shift the formation energies, but not the levels.", "The charge +2 is stable by only 0.06 eV, which is within this method's error, so it may not be stable at all. Each charge's spin was chosen at a k-point that splits degenerate levels, and in PBEsol unless another came close there, so a higher one may be the true one. Only its likeliest places were calculated, so a lower one may have been missed. Only the nearest neighbours are listed, so longer bonds may be left out. Where Y has a partly filled d shell, its levels are less sure, since r²SCAN misplaces such a shell. In such a compound of Bi, HSE06's gap may be too wide as well as too narrow, and the levels' depths err with it. The edges' error also passes into the formation energies of charged states, and of those with a shallow or localised carrier.", "The remaining notes are on the crystal's structure and ground state.", "Another structure of this formula, one built by analogy in space group C2/c, lies 14 meV per atom below the crystal.", "Without spin–orbit coupling, a wide gap in r²SCAN of an oxide of Bi is typically within about 10% of the measured edge of absorption."], "on_the_method": {"known_error": "This sort of defect wasn't checked systematically, but donors' levels deeper than 0.1 eV were 0.4 eV from measured ones on average, and anion vacancies' 0.6 eV; formation energies were 0.5 eV off for Schottky and Frenkel pairs, nearly all in halides, and a like calculation of neutral oxygen vacancies was 0.8 eV off."}}, "run_times": {"this_property": ["Our DFT code, r²SCAN single point (10 atoms, 4×4×4 k-mesh): 9 s on 4 vCPUs (Intel Xeon Platinum 8488C).", "Our DFT code, HSE06 single point with band energies (10 atoms, 3×3×3 k-mesh, bands at 4 k-points): 24 s on 16 vCPUs (AMD EPYC).", "Our DFT code, r²SCAN single point with band energies (10 atoms, 5×5×5 k-mesh, bands at 4 k-points): 8 s on 4 vCPUs (AMD EPYC).", "Our DFT code, r²SCAN DFPT Γ-point phonons, permittivity and Born charges with their ground state (10 atoms, 4×4×4 k-mesh, further k-points of its own for the field's response): 20 s on 16 vCPUs (AMD EPYC).", "pydefect, finite-size charge corrections, 14 runs: 2 to 4 s each on 4 vCPUs, summing to 33 s.", "Its runs, timed or not, include those on the perfect crystal, and any on an element, but not those behind its hull of competing phases."]}}